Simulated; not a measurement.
{"formula": "Pb2ZrTiO6", "space_group": "R3m", "property": "a dopant's or impurity's charge states, levels and formation energy", "of": {"defect": "interstitial Mn"}, "series": ["Guests between the atoms in Pb2ZrTiO6 (R3m)", "Mn between the atoms in different crystals"], "results": {"r²SCAN": {"method": {"name": "r²SCAN supercell at one k-point, searched from several starting structures in PBEsol, corrected for its size, and set against HSE06's band edges, with the energies of the states that are stable or nearly so from a larger supercell of 130 atoms", "program": "VASP 6.6.1 for the supercells and the alignment of the band edges, and our DFT code for the host's permittivities, gap in HSE06 and competing phases, with our own scripts for the search, the relaxations and the size correction", "known_error": "As it's run here, against 10 measured levels of interstitials (all in Si or Ge), this method was 0.08 eV off on average, or 7% of the gap (18% at worst), where guessing mid-gap is 27% off. Any that it didn't find in the gap (2) count as at its edge. That passed our mark. The tests of the method as it's run here weren't blind: the calculation, and our rules for which values count, were refined after results on those cases had been seen, though nothing was fitted to them. Formation energies were checked only for 8 interstitial 3d metals in Si, and were 0.43 eV (16%) from measured ones on average, and mostly too low.", "formation_energies": "They are VASP's, all lowered by 0.15 eV, which is our DFT code's difference from it on single points at a charge of +3, each with its own elements. That is because VASP's PAW files here are lighter. At a charge of +7 the shifted energy still lies about 0.20 eV above our DFT code's."}, "values": {"host_band_gap_in_HSE06_eV": 3.88, "stable_charges": null, "transition_levels": [{"charges": "+7/+4", "above_valence_band_eV": null, "below_conduction_band_eV": null}, {"charges": "+4/+3", "above_valence_band_eV": 0.75, "below_conduction_band_eV": 3.13}, {"charges": "+3/+2", "above_valence_band_eV": 2.62, "below_conduction_band_eV": 1.26}, {"charges": "+2/+1", "above_valence_band_eV": 3.09, "below_conduction_band_eV": 0.79}, {"charges": "+1/0", "above_valence_band_eV": null, "below_conduction_band_eV": null}], "formation_energy_with_fermi_level_at_valence_band_top_eV": {"+7": null, "+6": -5.26, "+5": -5.68, "+4": -5.64, "+3": -4.89, "+2": -2.27, "+1": 0.82, "0": null, "-1": 8.23}, "formation_energy_with_fermi_level_in_mid_gap_eV": 0.92, "growth_for_these_energies": {"favours_the_defect": "most", "chemical_potentials_from_elements_at_0_K_eV": {"Mn": -1.7}, "in_equilibrium_with": ["the phases into which the crystal would decompose, in its place", "elemental Pb", "solid PbO from the Materials Project", "solid Mn₃O₄"]}, "unpaired_electrons": {"+7": 4, "+4": 3, "+3": 4, "+2": 3, "+1": 2, "0": 1}, "capture_of_a_carrier": {"charge_before": 2, "captures": "hole", "zero_phonon_line_eV": 2.62, "relaxation_energy_eV": 0.51, "mean_phonon_energy_meV": 47, "huang_rhys_factor": 10.8, "classical_barrier_to_nonradiative_capture_eV": 2.22, "emission_peak_if_radiative_eV": 2.12, "emission_width_at_300_K_eV": 0.43}}, "bader_charges": {"method": "Bader's partition of r²SCAN's density in our DFT code, on VASP's structures and spins, in units of e. They are usually much smaller than formal charges.", "by_the_cell's_charge": {"+7": {"guest": 1.65, "nearest_neighbours": [{"element": "O", "count": 4, "mean_charge": -1.21, "in_the_perfect_crystal": -1.3}]}, "+4": {"guest": 1.66, "nearest_neighbours": [{"element": "O", "count": 4, "mean_charge": -1.23, "in_the_perfect_crystal": -1.3}]}, "+3": {"guest": 1.59, "nearest_neighbours": [{"element": "O", "count": 4, "mean_charge": -1.26, "in_the_perfect_crystal": -1.3}]}, "+2": {"guest": 1.34, "nearest_neighbours": [{"element": "O", "count": 4, "mean_charge": -1.28, "in_the_perfect_crystal": -1.3}]}, "+1": {"guest": 1.18, "nearest_neighbours": [{"element": "O", "count": 4, "mean_charge": -1.29, "in_the_perfect_crystal": -1.3}]}, "0": {"guest": 1.09, "nearest_neighbours": [{"element": "O", "count": 4, "mean_charge": -1.3, "in_the_perfect_crystal": -1.3}]}}}, "second_code": {"method": "Our DFT code repeated the stable states in r²SCAN as single points on VASP's structures and spins, with its own PAW files and its own energies of the elements. It then searched each for a lower electronic state, with the spin free and the atoms held. The structures, the band edges, any change in a larger supercell and any hydrogen-like estimate are taken from the first calculation, so those aren't checked.", "levels_above_valence_band": {"(+4/+3)": {"VASP_eV": 0.75, "dft_eV": 0.82, "difference_as_percent_of_the_gap": 1.7}, "(+3/+2)": {"VASP_eV": 2.62, "dft_eV": 2.67, "difference_as_percent_of_the_gap": 1.3}, "(+2/+1)": {"VASP_eV": 3.09, "dft_eV": 3.11, "difference_as_percent_of_the_gap": 0.4}}, "formation_energy_from_the_elements_in_mid_gap": {"dft_eV": -0.77, "difference_as_percent": -25.0}, "search_by_charge": {"+7": "It found no state more than 0.05 eV lower.", "+4": "It found no state more than 0.05 eV lower.", "+3": "It found no state more than 0.05 eV lower.", "+2": "It found no state more than 0.05 eV lower.", "+1": "It found no state more than 0.05 eV lower.", "0": "It found no state more than 0.05 eV lower."}}}, "HSE06": {"method": {"name": "HSE06 supercell at one k-point, with the atoms relaxed from where r²SCAN left them after a search in PBEsol, and corrected for its size, with r²SCAN's changes of energy in a larger supercell of 130 atoms", "program": "Our DFT code, after the semilocal runs in VASP 6.6.1, with our own scripts for the search, the relaxations and the size correction", "known_error": "As it's run here, against 9 measured levels of interstitials (all in Si or Ge), this method was 0.13 eV off on average, or 12% of the gap (28% at worst), where guessing mid-gap is 26% off. Any that it didn't find in the gap (2) count as at its edge. That missed our pass mark, since it lacked over a fifth of the levels. It gave no value for 1 more. The tests of the method as it's run here weren't blind: the calculation, and our rules for which values count, were refined after results on those cases had been seen, though nothing was fitted to them."}, "values": {"stable_charges": null, "transition_levels": null}}, "DD-RSH-CAM": {"method": {"name": "DD-RSH-CAM supercell at one k-point, with the atoms relaxed from where r²SCAN left them after a search in PBEsol, and also from where the other hybrid did, and corrected for its size, with r²SCAN's changes of energy in a larger supercell of 130 atoms", "program": "Our DFT code, after the semilocal runs in VASP 6.6.1, with our own scripts for the search, the relaxations and the size correction", "known_error": "As it's run here, against 9 measured levels of interstitials (all in Si or Ge), this method was 0.23 eV off on average, or 20% of the gap (54% at worst), and mostly too high, where guessing mid-gap is 26% off. Any that it didn't find in the gap (2) count as at its edge. That missed our pass mark, since it lacked over a fifth of the levels. It gave no value for 1 more. The tests of the method as it's run here weren't blind: the calculation, and our rules for which values count, were refined after results on those cases had been seen, though nothing was fitted to them."}, "values": {"host_band_gap_eV": 4.42, "stable_charges": null, "transition_levels": [{"charges": "+7/+4", "above_valence_band_eV": null, "below_conduction_band_eV": null}, {"charges": "+4/+3", "above_valence_band_eV": null, "below_conduction_band_eV": null}, {"charges": "+3/+2", "above_valence_band_eV": 2.51, "below_conduction_band_eV": 1.91}, {"charges": "+2/+1", "above_valence_band_eV": 3.05, "below_conduction_band_eV": 1.36}, {"charges": "+1/-1", "above_valence_band_eV": null, "below_conduction_band_eV": null}], "capture_of_a_carrier": {"charge_before": 2, "captures": "hole", "zero_phonon_line_eV": 2.51, "relaxation_energy_eV": 1.62, "mean_phonon_energy_meV": 57, "huang_rhys_factor": 28.3, "classical_barrier_to_nonradiative_capture_eV": 0.12, "emission_peak_if_radiative_eV": 0.89, "emission_width_at_300_K_eV": 0.8}}}}, "formation_energy_from_the_elements_in_mid_gap": {"about": "The guest comes from its element at 0 K, and any atom that it replaces returns to its own, so no compound limits their chemical potentials. The Fermi level is in the middle of HSE06's gap, and each method has its own lowest charge there. The elements have r²SCAN's structures and magnetic orders in each method, but for weak moments and moves worth under 0.05 eV, and any change that r²SCAN found in a larger supercell is added in each. Unless it's noted otherwise, the r²SCAN and rev-vdW-DF2 values are VASP's, shifted by our DFT code's difference from it on single points in r²SCAN. The HSE06 value comes from the same code and supercells as its levels, with no dispersion forces. The rev-vdW-DF2 value comes from single points in VASP on r²SCAN's structures and spins, at each charge within 0.5 eV of the lowest in r²SCAN. HSE06's and rev-vdW-DF2's formation energies haven't been checked against measurements.", "r²SCAN": {"program": "VASP, shifted towards our DFT code", "charge": 3, "energy_eV": -0.77}, "HSE06": {"no_value": "It isn't settled in this method."}, "rev-vdW-DF2": {"program": "VASP, shifted towards our DFT code", "charge": 3, "energy_eV": 0.04}, "agreement": {"on_the_sign": "too near zero to tell", "spread_eV": 0.81, "spread_as_percent_of_the_mean_size": 200}}, "explaining_quantities": {"about": "These are for the first supercell, and the charges that came out stable, except those whose energy is only an estimate. Each functional relaxes from the last one's structure, and stops once it's predicted to gain under 8 meV more (16 in r²SCAN, after its first step), so distances may be a few hundredths of an Å off its own minimum, or still the last one's. One k-point can split bonds that should be equal, by as much as 6% for a soft centre in a narrow gap, and so a splitting of that size doesn't show a real distortion. A guest's move off its site may be false too. Orbitals are Kohn–Sham ones at the supercell's one k-point, which misses the band edges, and count from that functional's own valence-band top with no correction for the cell's charge, so they aren't transition levels. The nearest atoms needn't all be bonded.", "host_band_edges_on_r²SCAN's_structure_with_the_mean_potentials_aligned": {"r²SCAN": {"valence_band_top_eV": 0.0, "conduction_band_bottom_eV": 2.99}, "HSE06": {"valence_band_top_eV": -0.43, "conduction_band_bottom_eV": 3.45}}, "host_static_permittivity_in_r²SCAN_principal_values": [30.0, 177.4, 177.4], "r²SCAN": {"moments_and_shares": "within VASP's atomic spheres", "by_charge": {"+7": {"is_settled": false, "nearest_atoms_Å": {"O": [1.85, 1.86, 1.87, 1.88]}, "largest_move_of_a_host_atom_Å": 0.82, "the_cell's_moment_μB": 4, "moment_on_the_guest_μB": 2.96, "highest_filled_orbital": {"eV": 0.0, "percent_on_the_guest": 2}, "lowest_empty_orbital": {"eV": 0.17, "percent_on_the_guest": 2}}, "+4": {"is_settled": false, "nearest_atoms_Å": {"O": [1.85, 1.86, 1.86, 1.87]}, "largest_move_of_a_host_atom_Å": 0.71, "the_cell's_moment_μB": 3, "moment_on_the_guest_μB": 2.94, "highest_filled_orbital": {"eV": -0.22, "percent_on_the_guest": 2}, "lowest_empty_orbital": {"eV": 0.61, "percent_on_the_guest": 34}}, "+3": {"is_settled": false, "nearest_atoms_Å": {"O": [1.88, 1.88, 1.89, 1.89]}, "largest_move_of_a_host_atom_Å": 0.82, "the_cell's_moment_μB": 4, "moment_on_the_guest_μB": 3.44, "highest_filled_orbital": {"eV": 0.31, "percent_on_the_guest": 31}, "lowest_empty_orbital": {"eV": 2.41, "percent_on_the_guest": 54}}, "+2": {"is_settled": false, "nearest_atoms_Å": {"O": [1.9, 1.9, 1.9, 1.9]}, "largest_move_of_a_host_atom_Å": 0.86, "the_cell's_moment_μB": 3, "moment_on_the_guest_μB": 2.88, "highest_filled_orbital": {"eV": 2.04, "percent_on_the_guest": 53}, "lowest_empty_orbital": {"eV": 3.0, "percent_on_the_guest": 3}}, "+1": {"is_settled": false, "nearest_atoms_Å": {"O": [1.94, 1.94, 1.95, 1.95]}, "largest_move_of_a_host_atom_Å": 0.84, "the_cell's_moment_μB": 2, "moment_on_the_guest_μB": 2.5, "highest_filled_orbital": {"eV": 2.36, "percent_on_the_guest": 34}, "lowest_empty_orbital": {"eV": 3.07, "percent_on_the_guest": 2}}, "0": {"is_settled": false, "nearest_atoms_Å": {"O": [1.96, 1.97, 1.97, 1.98]}, "largest_move_of_a_host_atom_Å": 0.85, "the_cell's_moment_μB": 1, "moment_on_the_guest_μB": 2.28, "highest_filled_orbital": {"eV": 2.92, "percent_on_the_guest": 12}, "lowest_empty_orbital": {"eV": 3.14, "percent_on_the_guest": 1}}}}, "DD-RSH-CAM": {"moments_and_shares": "Hirshfeld's and Voronoi's, in our DFT code", "by_charge": {"+7": {"is_settled": false, "nearest_atoms_Å": {"O": [1.85, 1.85, 1.87, 1.89]}, "largest_move_of_a_host_atom_Å": 1.0, "the_cell's_moment_μB": 4, "moment_on_the_guest_μB": 3.55, "highest_filled_orbital": {"eV": -0.01, "percent_on_the_guest": 4}, "lowest_empty_orbital": {"eV": 1.34, "percent_on_the_guest": 4}}, "+4": {"is_settled": false, "nearest_atoms_Å": {"O": [1.85, 1.86, 1.87, 1.87]}, "largest_move_of_a_host_atom_Å": 0.78, "the_cell's_moment_μB": 3, "moment_on_the_guest_μB": 3.48, "highest_filled_orbital": {"eV": -0.1, "percent_on_the_guest": 3}, "lowest_empty_orbital": {"eV": 1.22, "percent_on_the_guest": 12}}, "+3": {"is_settled": false, "nearest_atoms_Å": {"O": [1.87, 1.87, 1.88, 1.88]}, "largest_move_of_a_host_atom_Å": 0.88, "the_cell's_moment_μB": 4, "moment_on_the_guest_μB": 3.62, "highest_filled_orbital": {"eV": -0.02, "percent_on_the_guest": 8}, "lowest_empty_orbital": {"eV": 4.4, "percent_on_the_guest": 27}}, "+2": {"is_settled": false, "nearest_atoms_Å": {"O": [2.05, 2.06, 2.06, 2.06]}, "largest_move_of_a_host_atom_Å": 0.93, "the_cell's_moment_μB": 5, "moment_on_the_guest_μB": 4.44, "highest_filled_orbital": {"eV": 0.45, "percent_on_the_guest": 33}, "lowest_empty_orbital": {"eV": 4.62, "percent_on_the_guest": 6}}, "+1": {"is_settled": false, "nearest_atoms_Å": {"O": [2.05, 2.06, 2.08, 2.08]}, "largest_move_of_a_host_atom_Å": 1.01, "the_cell's_moment_μB": 4, "moment_on_the_guest_μB": 4.42, "highest_filled_orbital": {"eV": 1.45, "percent_on_the_guest": 2}, "lowest_empty_orbital": {"eV": 4.6, "percent_on_the_guest": 9}}, "-1": {"is_settled": false, "nearest_atoms_Å": {"O": [2.07, 2.09, 2.09, 2.09]}, "largest_move_of_a_host_atom_Å": 0.99, "the_cell's_moment_μB": 2, "moment_on_the_guest_μB": 4.41, "highest_filled_orbital": {"eV": 1.74, "percent_on_the_guest": 1}, "lowest_empty_orbital": {"eV": 4.65, "percent_on_the_guest": 10}}}}}, "structure": {"host": {"relaxed_in": "r²SCAN", "relaxed_by": "our DFT code", "cell": {"a": 5.734, "c": 14.243}, "sites": [["Pb", "3a", 0, 0, 0], ["Pb", "3a", 0, 0, 0.4975], ["Zr", "3a", 0, 0, 0.7297], ["Ti", "3a", 0, 0, 0.2297], ["O", "9b", 0.1667, 0.8333, 0.2936], ["O", "9b", 0.1768, 0.8232, 0.7988]], "starting_structure": "a calculated one from the Materials Project"}, "defect_in_r²SCAN": {"supercell_vectors_Å": [[5.734, -6.621, -4.748], [-2.867, 8.276, -4.748], [5.734, 6.621, 4.748]], "the_16_nearest_atoms_from_the_guest_by_charge_Å": {"+7, not settled": [["O", -0.13, 1.42, 1.18], ["O", 0.16, -1.41, -1.21], ["O", 1.39, -0.68, 1.06], ["O", -1.39, 0.68, -1.07], ["Pb", -1.74, -1.22, 1.58], ["Pb", 1.81, 1.48, -1.24], ["Ti", -1.46, -0.82, -2.4], ["Zr", 1.51, -2.57, 0.16], ["Zr", -1.44, 2.67, 0.07], ["Ti", 1.45, 0.85, 2.52], ["O", 0.15, 3.17, -1.27], ["O", 2.74, 1.8, 1.08], ["O", -0.12, -3.26, 1.15], ["O", -2.72, -1.82, -1.43], ["O", 0.2, -0.12, 3.62], ["O", -0.22, 0.19, -3.64]], "+4, not settled": [["O", 0.05, -1.51, -1.08], ["O", -1.28, 0.81, -1.07], ["O", 1.33, -0.77, 1.05], ["O", 0.01, 1.56, 1.04], ["Pb", -1.67, -0.93, 1.79], ["Pb", 2.06, 1.21, -1.13], ["Zr", -1.41, -0.79, -2.43], ["Ti", 1.61, -2.5, 0.08], ["Ti", -1.38, 2.64, 0.08], ["Zr", 1.53, 0.89, 2.49], ["O", -2.82, 1.77, 1.09], ["O", 2.86, -1.65, -1.22], ["O", 0.13, -3.34, 1.08], ["O", -0.01, 3.32, -1.23], ["O", 2.96, 1.66, 1.06], ["O", -0.04, 0.01, 3.59]], "+3, not settled": [["O", 0.03, -1.54, -1.07], ["O", -1.32, 0.81, -1.07], ["O", 1.32, -0.8, 1.08], ["O", -0.02, 1.56, 1.07], ["Pb", 2.02, 1.17, -1.31], ["Pb", -1.76, -0.99, 1.77], ["Zr", -1.46, -0.82, -2.38], ["Ti", -1.42, 2.6, 0.1], ["Ti", 1.57, -2.52, 0.1], ["Zr", 1.5, 0.86, 2.49], ["O", 2.82, -1.69, -1.2], ["O", -2.86, 1.71, 1.12], ["O", 0.06, -3.36, 1.11], ["O", -0.07, 3.33, -1.2], ["O", 2.94, 1.67, 1.12], ["O", -2.94, -1.73, -1.24]], "+2, not settled": [["O", 0.01, -1.56, -1.08], ["O", 1.31, -0.83, 1.09], ["O", -0.04, 1.56, 1.08], ["O", -1.33, 0.81, -1.09], ["Pb", 1.92, 1.13, -1.43], ["Pb", -1.84, -1.04, 1.63], ["Zr", -1.51, -0.83, -2.35], ["Ti", -1.46, 2.56, 0.11], ["Ti", 1.53, -2.52, 0.09], ["Zr", 1.47, 0.83, 2.47], ["O", 2.78, -1.71, -1.2], ["O", -2.88, 1.65, 1.12], ["O", -0.02, -3.33, 1.1], ["O", -0.09, 3.31, -1.21], ["O", 2.93, 1.69, 1.16], ["O", -0.12, 0.0, 3.62]], "+1, not settled": [["O", 0.04, -1.61, -1.07], ["O", -1.31, 0.88, -1.12], ["O", 0.14, 1.55, 1.16], ["O", 1.33, -0.71, 1.23], ["Pb", 2.01, 1.12, -1.34], ["Pb", -1.82, -1.0, 1.68], ["Ti", -1.34, -0.77, -2.22], ["Zr", -1.34, 2.57, 0.19], ["Zr", 1.58, -2.44, 0.17], ["Ti", 1.51, 0.87, 2.53], ["O", -2.83, -1.58, -1.21], ["O", 0.04, -0.08, -3.5], ["O", -2.86, 1.62, 1.25], ["O", 2.94, -1.55, -1.21], ["O", 2.94, 1.57, 1.21], ["O", 0.05, 0.16, 3.6]], "0, not settled": [["O", 0.05, -1.59, -1.14], ["O", -1.37, 0.88, -1.1], ["O", -0.03, 1.64, 1.09], ["O", 1.42, -0.79, 1.11], ["Pb", 1.9, 1.16, -1.46], ["Pb", -1.88, -1.03, 1.59], ["Ti", 1.36, -2.43, 0.06], ["Zr", -1.45, -0.78, -2.32], ["Ti", -1.43, 2.52, 0.06], ["Zr", 1.33, 0.84, 2.47], ["O", 0.01, -3.3, 1.14], ["O", -2.91, 1.67, 1.11], ["O", 2.92, 1.72, 1.11], ["O", 2.87, -1.75, -1.23], ["O", -0.1, 3.37, -1.24], ["O", -2.93, -1.72, -1.24]]}}}, "notes": {"on all the methods": ["Charges from +7 to −1 were calculated, in a supercell of 60 atoms whose images lie 10.0 Å apart. There, at one mean-value k-point, away from Γ, VASP relaxed 306 defect structures with PBEsol, and then, with r²SCAN, the best at each charge that the defect held. A relaxation stops, often at its first step in the second functional, once it is predicted to gain under 4 meV more in the first or 8 meV in the second (16 after its first step), and that gain is counted. One that runs out of steps may have up to 50 meV left. The size correction (after Kumagai and Oba) uses a static permittivity of 30 to 177 by axis. Of the structures in PBEsol, 192 began from random places, at charges of +7, +5, +4, +3, +2, +1, 0 and −1, and 28 of these came to no usable end. An earlier best structure at each such charge was also relaxed further in PBEsol, towards a tolerance of 0.2 meV. Where PBEsol left other forms near the best there, the lowest few were relaxed in r²SCAN too. Last, two in PBEsol began from the best structure of a nearby charge. That stage, with its finds carried to nearby charges, lowered the first supercell's own state by 0.30 eV at +7, 0.55 eV at +6, 0.37 eV at +5 and 0.10 eV at +1. Since the first supercell's size can decide between close structures, five more of them, at charges of +4, +3, +2, +1 and −1, were relaxed in r²SCAN in a larger one too. No clearly lower state came of that.", "Only its likeliest places and some random ones were calculated, so a lower one may have been missed.", "A guest that takes a host atom's site, and leaves that atom between the others, can count as this defect too, but the search often misses such forms. The values aren't compared with those of the two as separate defects, which may cost less.", "Every value leaves out spin–orbit coupling, which in r²SCAN narrows the host's gap by 0.03 eV (1%).", "The host was relaxed with its symmetry kept. On a coarser k-mesh that both codes took, VASP's gap with the supercell's PAW files differs from our DFT code's in HSE06 by −0.056 eV (−1.4%), and in DD-RSH-CAM by +0.013 eV (+0.3%). The conduction-band bottom is set by our DFT code's gap, so depths below it from VASP's cells would change by as much against VASP's own.", "DD-RSH-CAM's share of exact exchange comes from the electronic permittivity in r²SCAN, and wasn't made self-consistent. Fitted to the screening in the random-phase approximation on r²SCAN's bands, its inverse range is 1.40 Å⁻¹.", "The search can still miss a lower structure. In 91 settled defects of a random sample, twelve further random starting structures at each charge that they held lowered the least energy at some Fermi level by over 0.1 eV in 11, in r²SCAN's first supercell. The median of those falls was 0.4 eV (17% of the gap), and the largest 1.9 eV. Counting unstable charges too, 27 of 424 states fell by over 0.1 eV. This record's search had one more round than was tested there, and how often that still misses a structure wasn't measured.", "At a charge of +7, +5 and +1, the search's last stage replaced its earlier state, for a gain of under 0.5 eV. That earlier state could still be the lower in a larger supercell or a hybrid.", "To scale any error here, 0.1 eV is 2.6% of this crystal's gap in HSE06. The tests and other runs of ours that the methods' notes cite mostly used earlier builds of the programs."], "on r²SCAN": ["Aligned by the mean electrostatic potential, HSE06's valence-band top lies 0.43 eV below r²SCAN's, and its conduction-band bottom 0.46 eV above r²SCAN's, whose gap is 2.99 eV with the supercell's settings. Unless it is said below, a deep level stays put while those edges move, so its depth changes by that edge's shift.", "With r²SCAN, VASP also relaxed the states that are stable or nearly so in a larger supercell, of 130 atoms whose images lie 12.8 Å apart, and corrected them likewise. That changed their energies by +0.51 eV at +7, +0.49 eV at +6, +0.13 eV at +4, +0.10 eV at +3, +0.19 eV at +2, +0.11 eV at +1 and +0.07 eV at −1. One more state was run in that cell, but at a charge of +5, a carrier that was held in the first cell didn't stay localised there by our test, which can be too strict, so its energy is less sure. One more state was run in that cell, but at a charge of 0, a carrier that was held in the first cell didn't stay localised there by our test, which can be too strict, so its energy is less sure. The results include those changes, while the structures and the relaxation that follows a capture are the first cell's. Any other charge takes the change of the nearest one that was repeated. Counting from the valence-band top, the first cell alone gave (+7/+4) at 0.42 eV; (+4/+3) at 0.78 eV; (+3/+2) at 2.53 eV; (+2/+1) at 3.18 eV; (+1/0) at 3.52 eV. Not all of that is settled. A still larger cell might move (+7/+4) by up to as much again, either way.", "At a charge of +7 the hole has a wide orbital made of the band's own states, so that hole's energy is counted from the valence-band top, and moves with it from r²SCAN to HSE06. It isn't clear whether one of its orbitals shifts with a band edge from r²SCAN to HSE06, which leaves its donor level and its acceptor level unsettled.", "At a charge of +3, with four unpaired electrons and 90% of the atoms' spin on one Mn, it has 4 O at 1.89 Å, and one Pb atom has moved 0.8 Å away from it. At a charge of +2, with three unpaired electrons and 91% of the atoms' spin on one Mn, it has 4 O at 1.90 Å, and one Pb atom has moved 0.9 Å away from it. At a charge of +4, with three unpaired electrons and 85% of the atoms' spin on one Mn, it has 4 O at 1.86 Å, and one Pb atom has moved 0.7 Å away from it. At a charge of +1, with two unpaired electrons and 78% of the atoms' spin on one Mn, it has 4 O at 1.94 Å, and one Pb atom has moved 0.8 Å away from it. At a charge of 0, with one unpaired electron and 60% of the atoms' spin on one Mn, it has 4 O at 1.97 Å, and one Pb atom has moved 0.9 Å away from it.", "These energies put the crystal 31 meV per atom above its competing phases of other formulas, so it is taken as level with them, which narrows the chemical potentials' range or fixes them. From its element at 0 K, whatever else that would form, it costs 1.70 eV less.", "At a charge of +2 the defect can capture a hole from the valence-band top, which frees 2.62 eV. The atoms then move, by 4.1 amu^½ Å in mass-weighted distance, and give 0.51 eV to phonons, so the emission peaks at 2.12 eV. Of that relaxation, 0.24 eV is the correction for the cell's size, mostly for the ions' polarisation beyond it. The motion and its forces are only those within the cell. By the forces that set off that motion, the phonons' mean energy is 47 meV, and so the Huang–Rhys factor is 11. That makes the band 0.36 eV wide at half its height in the cold, and 0.43 eV at 300 K. The two states' parabolas cross 2.2 eV up, which is the classical barrier to capture without light. Any error in HSE06's gap passes into these energies. Stiff modes rule the phonons' mean energy, so the Huang–Rhys factor is a lower bound. This isn't the light of a transition within Mn's own d or f shells, which wasn't calculated. In our tests of an earlier version of this method in GaN, emission peaks were 0.15 to 0.9 eV too low, or 4 to 26% of its gap.", "At a charge of +7, +5 and +3 at least one starting structure didn't settle, or moved atoms too far out for this cell, and is left out. Where Mn has a partly filled d or f shell, its levels are less sure, since r²SCAN misplaces such a shell. At a charge of +7 the search's last stage found a form 0.5 eV lower in PBEsol. It isn't counted, since it moved atoms too far out for this cell, may have distorted the crystal as a whole, or didn't settle in r²SCAN, so such a state isn't ruled out, and the energy and levels at that charge may be off by as much. At a charge of +7 the correction for the cell's size is 0.9 eV. It takes the charge as a point, and hasn't been tested here at so high a charge, so what rests on that state is less sure than usual.", "At a charge of +7 a lower form was found that couldn't be counted, so its energy and levels aren't settled.", "These numbers aren't settled, and are only for information. The charges that came out stable are +7, +4, +3, +2, +1 and 0. With the Fermi level at the valence-band top, the formation energy came out at −6.52 eV at a charge of +7 and 4.32 eV at 0. Counted from the valence-band top, the runs put the level (+7/+4) at 0.29 eV and the level (+1/0) at 3.50 eV.", "O₂ is taken as no richer than at 1000 K and 1 bar, and all else is at 0 K. With the Fermi level less than 1.63 eV above the valence-band top its energy is below zero, so it would form until it had pushed the Fermi level back.", "Its structure at a charge of +7 isn't described here, and may differ by bonds that are broken or made. In such a compound of Pb and Ti, HSE06's gap may be too wide as well as too narrow, and the levels' depths err with it. The edges' error also passes into the formation energies of charged states, and of those with a shallow or localised carrier.", "The chemical potentials rest on energies at 0 K in r²SCAN, by our DFT code, of the elements, the host and any competing phases, each relaxed within its symmetry and searched for lower magnetic states in small cells. Those phases were picked from lists of known and predicted crystals by earlier calculations and learned potentials' estimates, so one may have been missed. Unmeasured cells that seem to be only the host with a little of the guest weren't counted.", "Only the nearest neighbours are listed, so longer bonds may be left out."], "on HSE06": ["Our DFT code then relaxed the perfect cell and eleven of the defect's structures in HSE06, on the same lattice. The perfect cell's atoms moved by up to 0.04 Å, which gained 0.07 eV, and the defect's structures were given the same moves beforehand. The valence-band top and the gap of 3.92 eV are HSE06's by our DFT code for the crystal's own cell, whose atoms were relaxed likewise, but on a k-mesh and with its symmetry kept. That widened the gap by 0.04 eV.", "At each structure's end our DFT code searched for a lower electronic state, with the net spin free. The atoms were held in that search, so it can miss a state that is lower only once they have moved. At a charge of −1 the state that counts is that search's, with two unpaired electrons, and lies 2.13 eV below the state with no net spin from which the search began, which is part of its gain on relaxing.", "With r²SCAN, VASP also relaxed the states that are stable or nearly so in a larger supercell, of 130 atoms whose images lie 12.8 Å apart, and corrected them likewise. That changed their energies by +0.51 eV at +7, +0.49 eV at +6, +0.13 eV at +4, +0.10 eV at +3, +0.19 eV at +2, +0.11 eV at +1 and +0.07 eV at −1. One more state was run in that cell, but at a charge of +5, a carrier that was held in the first cell didn't stay localised there by our test, which can be too strict, so its energy is less sure. One more state was run in that cell, but at a charge of 0, a carrier that was held in the first cell didn't stay localised there by our test, which can be too strict, so its energy is less sure. HSE06 wasn't run in that cell, and its energies at those charges are given the same changes. A still larger cell might move a level by up to as much again, either way. Any other charge takes the change of the nearest one that was repeated.", "Its levels in HSE06 aren't settled, since not every run finished soundly.", "Counting from the valence-band top, the study from r²SCAN's energies, in HSE06's gap of 3.88 eV on r²SCAN's structure, has (+7/+4) at 0.29 eV; (+4/+3) at 0.75 eV; (+3/+2) at 2.62 eV; (+2/+1) at 3.09 eV; (+1/0) at 3.50 eV. Not all of that study's levels are settled.", "These further numbers aren't settled. A state at a charge of +7 isn't counted, since in the hybrid even the atoms far from the defect moved a long way. If it is counted, then by HSE06's own states, at +7, +6, +5, +4, +3, +2, +1, 0 and −1, (+7/+4) lies 0.33 eV above the valence-band top, (+4/+3) lies 0.49 eV above the valence-band top, (+3/+2) lies 1.27 eV below the conduction-band bottom and (+2/−1) lies 0.82 eV below the conduction-band bottom."], "on DD-RSH-CAM": ["Our DFT code then relaxed the perfect cell and 13 of the defect's structures in DD-RSH-CAM, on the same lattice. The perfect cell's atoms moved by up to 0.06 Å, which gained 0.17 eV, and the defect's structures were given the same moves beforehand. The valence-band top and the gap of 4.42 eV are DD-RSH-CAM's by our DFT code for the crystal's own cell, whose atoms were relaxed likewise, but on a k-mesh and with its symmetry kept. That widened the gap by 0.05 eV. DD-RSH-CAM's share of exact exchange falls from 100% at short range to 16% at long range, which is the inverse of the crystal's electronic permittivity, and is half way between at 0.3 Å. Where a band edge is made of d levels whose shell isn't full, DD-RSH-CAM's gap can be far too wide: by 1 to 3 eV in the monoxides from MnO to NiO (Liu et al., 2020, J. Phys.: Condens. Matter 32, 015502). In our tests it is 0.7 eV too wide in TiO₂, whose shell is empty, and in LiCoO₂, whose cobalt has no moment, it is 6.5 eV where HSE06 gives 4.2.", "The study in r²SCAN has these doubts. At a charge of +7 a lower form was found that couldn't be counted, so its energy and levels aren't settled. The hybrid started only from its structures and what those became in the other hybrid, so a level beside a charge of +7 isn't settled here either.", "This hybrid lacks a form that a semilocal search found. A form at a charge of +7, which couldn't be counted, may leave +4 unstable, so the energy and levels at +4 aren't settled.", "A carrier that is widely spread in r²SCAN isn't shown to be localised in the hybrid. In so small a cell such a hole's exchange with itself and the size correction tend to make its level too deep, and it may really be shallow. The levels beside a charge of +7 aren't settled.", "At each structure's end our DFT code searched for a lower electronic state, with the net spin free. The atoms were held in that search, so it can miss a state that is lower only once they have moved. At a charge of +2 the state that counts is that search's, with five unpaired electrons, and lies 1.16 eV below the state with three unpaired electrons from which the search began, which is part of its gain on relaxing. At a charge of +1 the state that counts is that search's, with four unpaired electrons, and lies 1.16 eV below the state with two unpaired electrons from which the search began, which is part of its gain on relaxing.", "At a charge of +1 the defect was also relaxed from the structure and spin that it has in HSE06, which gave no clearly lower state that it holds tightly. At a charge of −1 the defect was also relaxed from the structure and spin that it has in HSE06, which gave the state that counts, whose gain on relaxing is from there.", "With r²SCAN, VASP also relaxed the states that are stable or nearly so in a larger supercell, of 130 atoms whose images lie 12.8 Å apart, and corrected them likewise. That changed their energies by +0.51 eV at +7, +0.49 eV at +6, +0.13 eV at +4, +0.10 eV at +3, +0.19 eV at +2, +0.11 eV at +1 and +0.07 eV at −1. One more state was run in that cell, but at a charge of +5, a carrier that was held in the first cell didn't stay localised there by our test, which can be too strict, so its energy is less sure. One more state was run in that cell, but at a charge of 0, a carrier that was held in the first cell didn't stay localised there by our test, which can be too strict, so its energy is less sure. DD-RSH-CAM wasn't run in that cell, and its energies at those charges are given the same changes. A still larger cell might move a level by up to as much again, either way. Any other charge takes the change of the nearest one that was repeated.", "As the Fermi level rises through the gap, the defect's charge seems to go from +7 to +4, then +3, then +2, then +1, then −1. (+7/+4) isn't settled, and came out 0.45 eV above the valence-band top and 3.96 eV below the conduction-band bottom. It takes more than one electron at once (negative U), and there the charge +6 lies 0.16 eV higher and +5 lies 0.40 eV higher. (+4/+3) isn't settled, and came out 0.48 eV above the valence-band top and 3.94 eV below the conduction-band bottom. (+3/+2) lies 2.51 eV above the valence-band top and 1.91 eV below the conduction-band bottom. (+2/+1) lies 3.05 eV above the valence-band top and 1.36 eV below the conduction-band bottom. (+1/−1) isn't settled: at a charge of 0, a further electron may well be held like the one before it, but this method can't show by how much. Whatever that state's energy, the charges +1 and −1 cross 3.29 eV above the valence-band top and 1.13 eV below the conduction-band bottom, so the donor level is at least that deep. The charge of −1 may not be stable at all, since the state at a charge of 0 may lie lower.", "Counting from the valence-band top, the study from r²SCAN's energies, in HSE06's gap of 3.9 eV, has (+7/+4) at 0.29 eV; (+4/+3) at 0.75 eV; (+3/+2) at 2.62 eV; (+2/+1) at 3.09 eV; (+1/0) at 3.50 eV. That puts (+7/+4) 3.59 eV, (+4/+3) 3.13 eV, (+3/+2) 1.26 eV, (+2/+1) 0.79 eV and (+1/0) 0.38 eV below HSE06's conduction-band bottom. Not all of that study's levels are settled.", "At a charge of +3, with four unpaired electrons and 90% of the atoms' spin on one Mn, it has 4 O at 1.88 Å, and one Pb atom has moved 0.9 Å away from it. At a charge of +4, with three unpaired electrons and 82% of the atoms' spin on one Mn, it has 4 O at 1.86 Å, and one Pb atom has moved 0.8 Å away from it. At a charge of +2, with five unpaired electrons and 89% of the atoms' spin on one Mn, it has 4 O at 2.06 Å, and one Pb atom has moved 0.9 Å away from it. At a charge of +1, with four unpaired electrons and 77% of the atoms' spin on one Mn, it has 4 O at 2.05 to 2.08 Å, and one Pb atom has moved 1.0 Å away from it. At a charge of +7, with four unpaired electrons and 67% of the atoms' spin on one Mn, it has 4 O at 1.85 to 1.89 Å, and one Pb atom has moved 1.0 Å away from it.", "The defect's own relaxation in DD-RSH-CAM gained 0.48 eV at +7, 0.66 eV at +6, 0.40 eV at +5, 0.11 eV at +4, 0.10 eV at +3, 1.26 eV at +2, 1.65 eV at +1, 1.01 eV at 0 and 0.08 eV at −1.", "At a charge of +2 the defect can capture a hole from the valence-band top, which frees 2.51 eV. The atoms then move, by 4.2 amu^½ Å in mass-weighted distance, and give 1.62 eV to phonons, so the emission peaks at 0.89 eV. Of that relaxation, 0.39 eV is the correction for the cell's size, mostly for the ions' polarisation beyond it. The motion and its forces are only those within the cell. By the forces that set off that motion, the phonons' mean energy is 57 meV, and so the Huang–Rhys factor is 28. That makes the band 0.72 eV wide at half its height in the cold, and 0.80 eV at 300 K. The two states' parabolas cross 0.12 eV up, which is the classical barrier to capture without light. Any error in DD-RSH-CAM's gap passes into these energies. Stiff modes rule the phonons' mean energy, so the Huang–Rhys factor is a lower bound. This isn't the light of a transition within Mn's own d or f shells, which wasn't calculated. This hybrid's light, as it's calculated here, wasn't checked against measurement.", "At a charge of +7, +5 and +3 at least one starting structure didn't settle, or moved atoms too far out for this cell, and is left out. Where Mn has a partly filled d or f shell, its levels are less sure, since its starting structures and spins come from semilocal functionals, and a hybrid too can misplace such a shell. At a charge of +7 the search's last stage found a form 0.5 eV lower in PBEsol. It isn't counted, since it moved atoms too far out for this cell, may have distorted the crystal as a whole, or didn't settle in r²SCAN, so such a state isn't ruled out, and the energy and levels at that charge may be off by as much. At a charge of +7 the correction for the cell's size is −0.1 eV. It takes the charge as a point, and hasn't been tested here at so high a charge, so what rests on that state is less sure than usual.", "These further numbers aren't settled. By DD-RSH-CAM's own states, at +7, +6, +5, +4, +3, +2, +1, 0 and −1, (+1/0) lies 0.14 eV inside the conduction band.", "Only the nearest neighbours are listed, so longer bonds may be left out."]}, "run_times": ["HSE06 single point, with a search for lower states, in our DFT code (60 atoms): 20 s on one H200.", "HSE06 relaxation, with a search for lower states, in our DFT code (60 atoms): 18 s on one H200.", "HSE06 band edges of the host in our DFT code (10 atoms): 26 s on 16 vCPUs (AMD EPYC).", "HSE06 relaxation of the host's own cell in our DFT code (10 atoms): 149 s on 8 vCPUs (Intel Xeon).", "HSE06 band edges of the host in our DFT code (10 atoms): 80 s on 8 vCPUs (Intel Xeon).", "HSE06 relaxation, with a search for lower states, in our DFT code, 12 runs (60 to 61 atoms): 524 to 4,855 s each on 8 vCPUs (AMD EPYC, Intel Xeon).", "DD-RSH-CAM single point, with a search for lower states, in our DFT code (60 atoms): 26 s on one H200.", "DD-RSH-CAM relaxation, with a search for lower states, in our DFT code (60 atoms): 20 s on one H100.", "DD-RSH-CAM band edges of the host in our DFT code (10 atoms): 46 s on 16 vCPUs (AMD EPYC).", "DD-RSH-CAM relaxation of the host's own cell in our DFT code (10 atoms): 126 s on 8 vCPUs (AMD EPYC).", "DD-RSH-CAM band edges of the host in our DFT code (10 atoms): 94 s on 8 vCPUs (AMD EPYC).", "DD-RSH-CAM relaxation, with a search for lower states, in our DFT code, 15 runs (60 to 61 atoms): 653 to 14,777 s each on 8 vCPUs (AMD EPYC, Intel Xeon).", "DD-RSH-CAM single point, with a search for lower states, in our DFT code (61 atoms): 403 s on 8 vCPUs (AMD EPYC).", "r²SCAN single point, with a search for lower states, in our DFT code, 7 runs (60 to 61 atoms): 34 to 323 s each on 8 vCPUs (AMD EPYC, Intel Xeon).", "r²SCAN single point of a reference in our DFT code (29 atoms): 104 s on 8 vCPUs (AMD EPYC)."]}